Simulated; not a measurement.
{"title": "GaCl₃(g) + H* → GaCl₂* + HCl(g), at a surface P atom on H-covered InP(001)-2×2", "sort": "exchange with a surface group", "process": "epitaxy on InP from the vapour, or its doping, pretreatment or contamination", "equation": "GaCl₃(g) + H* → GaCl₂* + HCl(g)", "surface": "H-covered InP(001)-2×2: rows of P dimers. One atom of each dimer bears H. The site is a surface P atom. In the equation, * marks a group on the surface.", "molecules": ["gallium trichloride"], "series": [{"series": "exchange with a surface group, as the reaction changes (crystal: InP; face: (001)-2×2; cover of the other sites: H; at a surface P atom)", "what_changes": "the reaction", "here": "GaCl₃(g) + H* → GaCl₂* + HCl(g)"}, {"series": "exchange with a surface group, as the crystal changes (reaction: GaCl₃(g) + H* → GaCl₂* + HCl(g); face: (001)-2×2; cover of the other sites: H; at a surface P atom)", "what_changes": "the crystal", "here": "InP"}], "method": {"slab": "The slab has 7 atomic layers, and was built at the bulk's r²SCAN+rVV10 lattice constants. Its lowest two layers are held, as is the underside's ending of H on three dangling bonds in four. The top's reconstruction and cover were chosen, and weren't tested against others. For this record DFT relaxed all but the 28 held atoms of the slab's 72 (In₂₄P₃₂H₁₆), in a periodic cell of 11.77 by 11.77 Å at 90° (1.39 nm²) that is 25 Å high.", "dft": "Plane-wave PAW DFT in our DFT code, with a cutoff of 510 eV (around which the plane waves fade out), a 2×2 mesh of k-points shifted from Γ by 0.5 and 0.5 of a step, Gaussian smearing of 0.02 eV and a dipole correction. Each gas is one molecule in a box, at the same cutoff. Structures were converged on r²SCAN+rVV10's own forces, to 0.03 eV/Å unless a doubt says otherwise, by our optimiser, in which a learned potential only chooses the next point. Each energy is then a single point with a search for lower electronic states, magnetic ones included. The values in HSE06-D3(BJ), rev-vdW-DF2, RPBE and ωB97M-V are such single points on r²SCAN+rVV10's structures, and not those methods' own minima or saddles. RPBE has no dispersion term, so can put a state that dispersion binds, as it does a large adsorbed molecule, far too high.", "search": "Paths were searched with the potential PET-MAD (PET-MAD-S 1.6, learned from r²SCAN without spin), with D3(BJ) added. From 1 choice of reacting atoms it relaxed 112 poses with the bonds half made, tried to climb from 16 of them to saddles, and drove the bonds from 10 other starts, and found 14 paths, repeats included. 5 of the lowest paths were then tried in DFT. The record gives one that runs downhill from the gas if there is one, and otherwise the lowest, preferring those without side reactions. Each saddle has a negative curvature in DFT, and was followed down on both sides. A lower path, or another reaction altogether, may exist. Any barrier between the gas and the path's start wasn't searched for in DFT.", "zero_point_terms": "They are harmonic, from the vibrations of 9 atoms at and around the reacting bonds, with all the others held. Each is for r²SCAN+rVV10's own states, and needn't suit a method whose value is between others.", "warnings": "The optimiser's points go through the program's interface for dynamics, which can warn of a trajectory's energy whenever the search jumps to an unrelated structure. A real change of electronic state at a given structure shows against its single point, and is then listed as a doubt."}, "known_errors": ["This sort of step hasn't been checked against measurements. Where 17 of our saddles' energies from the gas were set against experiments, mostly for small molecules on silicon and metals, r²SCAN+rVV10 was off by 0.38 eV on average (70% of their mean size), and too low in 16. On the same structures the error was 0.30 eV (55%) in rev-vdW-DF2, 0.28 eV (51%) in RPBE.", "In 94 random steps of this kind, a second search with two to four times the tries found a path more than 0.1 eV lower, or one with no barrier, in 6, where barriers averaged 1.0 eV. Six slower ones hadn't ended, and neither search can find a mechanism that wasn't among its routes.", "On our structures, mostly of non-metals, VASP's single points repeated 133 of r²SCAN+rVV10's barriers to 0.008 eV on average (1% of their mean size), and 159 reaction energies to 0.012 eV (1%). A finer k-mesh moved such values by under 0.01 eV on average (under 1%), and by 0.17 eV at most.", "Energies are electronic ones, extrapolated to no smearing, with no zero-point, thermal or entropy terms and no spin–orbit coupling. They hold for this slab and coverage, and the slab's size wasn't varied for this case."], "doubts": ["Some of these results are doubtful; see the notes after them."], "reacting_bonds": {"site_and_mechanism": "the molecule's Cl atom bonds to the surface group's H atom, and the rest of the molecule stays on the surface", "bonds_to_form": ["Cl74–H71"], "bonds_to_break": ["P4–H71"], "pairs_that_the_search_drew_together": ["Ga73–P4"], "bonds_free_to_break_or_stay": ["Ga73–Cl74"]}, "outcome": "One saddle was found on the path. The path's largest rise is from the path's start to the products apart.", "values": [{"quantity": "barrier", "definition": "The energy of the saddle less that of the path's start.", "eV": {"r²SCAN+rVV10": 1.93, "HSE06-D3(BJ)": 1.89, "rev-vdW-DF2": 1.67, "RPBE": 1.34, "ωB97M-V": 2.05}, "agreement": "The slab's 4 methods with dispersion span 0.38 eV, or 20% of r²SCAN+rVV10's value.", "zero_point_term_to_add_eV": {"r²SCAN+rVV10": -0.04}}, {"quantity": "saddle's energy from the gas", "definition": "The energy of the saddle less that of the reactants apart. It's negative where the saddle lies below the gas's level.", "eV": {"r²SCAN+rVV10": 0.04, "HSE06-D3(BJ)": -0.2, "rev-vdW-DF2": -0.01, "RPBE": 0.56, "ωB97M-V": 0.11}, "agreement": "The slab's 4 methods with dispersion disagree on the sign, and span 0.31 eV. RPBE, without dispersion, has the same sign as r²SCAN+rVV10.", "zero_point_term_to_add_eV": {"r²SCAN+rVV10": -0.03}}, {"quantity": "reverse barrier", "definition": "The energy of the saddle less that of the path's end.", "eV": {"r²SCAN+rVV10": 0.12, "HSE06-D3(BJ)": 0.1, "rev-vdW-DF2": 0.09, "RPBE": -0.07, "ωB97M-V": 0.13}, "agreement": "The slab's 4 methods with dispersion span 0.04 eV, or 33% of r²SCAN+rVV10's value. RPBE, without dispersion, has the opposite sign to r²SCAN+rVV10.", "zero_point_term_to_add_eV": {"r²SCAN+rVV10": 0.0}}, {"quantity": "largest rise", "definition": "Each method's own largest rise from one state to a later one, between the reactants and the products, among the states that it calculated. In r²SCAN+rVV10 it's from the path's start to the products apart.", "eV": {"r²SCAN+rVV10": 2.2, "HSE06-D3(BJ)": 2.21, "rev-vdW-DF2": 1.93, "RPBE": 1.41, "ωB97M-V": 2.26}, "agreement": "The slab's 4 methods with dispersion span 0.33 eV, or 15% of r²SCAN+rVV10's value.", "zero_point_term_to_add_eV": {"r²SCAN+rVV10": -0.07}}, {"quantity": "adsorption energy", "definition": "The energy of the path's start less that of the reactants apart. It's negative where the gas binds, before it reacts. Only places near the reacting sites were searched.", "eV": {"r²SCAN+rVV10": -1.9, "HSE06-D3(BJ)": -2.09, "rev-vdW-DF2": -1.68, "RPBE": -0.77, "ωB97M-V": -1.93}, "agreement": "The slab's 4 methods with dispersion agree on the sign, and span 0.41 eV, or 22% of r²SCAN+rVV10's value. RPBE, without dispersion, has the same sign as r²SCAN+rVV10.", "zero_point_term_to_add_eV": {"r²SCAN+rVV10": 0.01}}, {"quantity": "reaction energy", "definition": "The energy of the products apart less that of the reactants apart. It's negative where the step releases energy. The surface after was relaxed from this path's end, and may not be in its lowest form.", "eV": {"r²SCAN+rVV10": 0.3, "HSE06-D3(BJ)": 0.12, "rev-vdW-DF2": 0.25, "RPBE": 0.63, "ωB97M-V": 0.33}, "agreement": "The slab's 4 methods with dispersion agree on the sign, and span 0.21 eV, or 70% of r²SCAN+rVV10's value. RPBE, without dispersion, has the same sign as r²SCAN+rVV10.", "zero_point_term_to_add_eV": {"r²SCAN+rVV10": -0.06}}, {"quantity": "reaction energy to the lowest product found", "definition": "The same equation's energy, to the lowest product of a separate search over sites and conformers, which a learned potential proposed and DFT relaxed. No path to that product was calculated. This case's series take this value. In it P4 is bonded to P5, Ga73, In14 and In12; Ga73 is bonded to Cl75, Cl76, P4 and P6.", "eV": {"r²SCAN+rVV10": -0.11, "HSE06-D3(BJ)": -0.26, "rev-vdW-DF2": -0.13, "RPBE": 0.36, "ωB97M-V": 0.03}, "agreement": "The slab's 4 methods with dispersion lie on both sides of zero, and span 0.29 eV, or 264% of r²SCAN+rVV10's value. RPBE, without dispersion, has the opposite sign to r²SCAN+rVV10."}, {"quantity": "reaction energy before anything leaves", "definition": "The energy of the path's end less that of the reactants apart.", "eV": {"r²SCAN+rVV10": -0.08, "HSE06-D3(BJ)": -0.3, "rev-vdW-DF2": -0.09, "RPBE": 0.64, "ωB97M-V": -0.01}, "agreement": "The slab's 4 methods with dispersion agree on the sign, and span 0.29 eV. RPBE, without dispersion, has the opposite sign to r²SCAN+rVV10.", "zero_point_term_to_add_eV": {"r²SCAN+rVV10": -0.03}}, {"quantity": "desorption energy of what leaves", "definition": "The energy of the products apart less that of the path's end. It includes the surface's relaxation afterwards, and no barrier to it was searched for.", "eV": {"r²SCAN+rVV10": 0.38, "HSE06-D3(BJ)": 0.42, "rev-vdW-DF2": 0.34, "RPBE": 0.0, "ωB97M-V": 0.34}, "agreement": "The slab's 4 methods with dispersion agree on the sign, and span 0.08 eV, or 21% of r²SCAN+rVV10's value.", "zero_point_term_to_add_eV": {"r²SCAN+rVV10": -0.03}}], "rate_constants": {"about": "log₁₀ of rates in s⁻¹ over one saddle at one site, by harmonic transition-state theory. Each takes its method's energies, and r²SCAN+rVV10's quantum vibrations of the atoms that the zero-point terms cover, with those under 50 cm⁻¹ raised to that. The spread is that of the methods with dispersion. It isn't the whole error, since tunnelling, other paths, anharmonic motion and the other atoms' entropy are left out. None is given where a barrier is too low for the theory, or from a molecule that the method binds by under 3kT. They haven't been checked against measurements, and aren't rates of growth or etching.", "tables": [{"of": "From the gas over the saddle. It's for a free site and an ideal gas at 1 Torr, and holds while adsorbed molecules mostly desorb again. None is given where they would mostly fill the site. The products lie above this saddle, so the whole step can be far slower.", "rates": [{"celsius": 550, "log10_per_second": {"r²SCAN+rVV10": 1.8, "HSE06-D3(BJ)": null, "rev-vdW-DF2": 2.1, "RPBE": -1.4, "ωB97M-V": null}}, {"celsius": 700, "log10_per_second": {"r²SCAN+rVV10": 2.0, "HSE06-D3(BJ)": 3.2, "rev-vdW-DF2": 2.2, "RPBE": -0.7, "ωB97M-V": 1.6}, "spread_in_decades": 1.6}]}, {"of": "From the path's start over the saddle. The molecule can desorb instead, so this doesn't rank gases by how readily they react. The products lie above this saddle, so the whole step can be far slower.", "rates": [{"celsius": 400, "log10_per_second": {"r²SCAN+rVV10": -0.7, "HSE06-D3(BJ)": -0.4, "rev-vdW-DF2": 1.2, "RPBE": 3.7, "ωB97M-V": -1.6}, "spread_in_decades": 2.8}, {"celsius": 550, "log10_per_second": {"r²SCAN+rVV10": 1.9, "HSE06-D3(BJ)": 2.1, "rev-vdW-DF2": 3.5, "RPBE": 5.5, "ωB97M-V": 1.2}, "spread_in_decades": 2.3}, {"celsius": 700, "log10_per_second": {"r²SCAN+rVV10": 3.7, "HSE06-D3(BJ)": 3.9, "rev-vdW-DF2": 5.0, "RPBE": 6.8, "ωB97M-V": 3.1}, "spread_in_decades": 1.9}]}, {"of": "Backwards from the path's end over the saddle. The molecule can desorb instead, so this doesn't rank gases by how readily they react.", "rates": [{"celsius": 400, "log10_per_second": {"r²SCAN+rVV10": 11.3, "HSE06-D3(BJ)": 11.5, "rev-vdW-DF2": 11.5, "RPBE": null, "ωB97M-V": 11.2}, "spread_in_decades": 0.3}, {"celsius": 550, "log10_per_second": {"r²SCAN+rVV10": 11.5, "HSE06-D3(BJ)": 11.6, "rev-vdW-DF2": 11.6, "RPBE": null, "ωB97M-V": 11.4}, "spread_in_decades": 0.2}, {"celsius": 700, "log10_per_second": {"r²SCAN+rVV10": 11.6, "HSE06-D3(BJ)": 11.7, "rev-vdW-DF2": 11.7, "RPBE": null, "ωB97M-V": 11.5}, "spread_in_decades": 0.2}]}]}, "states": {"about": "All of these are r²SCAN+rVV10's, unless a key names another method. An atom's number is its place in the cell, and a bonded neighbour is any atom within about 1.3 times the sum of the covalent radii, which at a saddle can be a mere contact. Energies count from the surface before the step, with any arriving gas far away. An imaginary wavenumber is from DFT's curvature along a direction that the optimiser's model gave, so its size is a lower limit. Stiff vibrations are the harmonic ones above 1300 cm⁻¹, of the atoms around the reacting bonds alone. Bader's charges are left out where their basins were doubtful, and on a slab with covalent bonds between like atoms, where their signs can mislead. Löwdin's are on another scale, and are too positive by the electrons that their orbitals miss, as their mean shows. A slab's gap and edges are those of the whole thin slab at its k-points, surface states and underside included, so they aren't the material's own. Those points omit Γ, so they can overstate even the slab's gap, and serve only to compare states. Where a molecule has no bound empty level, its LUMO is a state of its box. The dipole is the whole cell's, and is positive where its positive end is on top.", "in_order": [{"state": "the surface before the step", "is": "a minimum", "lengths_Å": {"P4–H71": 1.42}, "stiff_vibrations_per_cm": [2395], "bonded_neighbours_Å": {"P4": "H71 1.42, P5 2.24, In14 2.64, In12 2.64", "H71": "P4 1.42"}, "loewdin_charges_e": {"P4": 0.06, "H71": 0.06, "mean of all atoms": 0.03}, "gap_eV": {"r²SCAN+rVV10": 1.47, "HSE06-D3(BJ)": 1.91}, "band_edges_from_the_vacuum_eV": {"r²SCAN+rVV10": {"highest_filled": -5.06, "lowest_empty": -3.59}, "HSE06-D3(BJ)": {"highest_filled": -5.31, "lowest_empty": -3.4}}, "dipole_e_Å": -0.2}, {"state": "the arriving gas", "is": "a molecule of GaCl₃", "lengths_Å": {"Ga73–Cl74": 2.1}, "bonded_neighbours_Å": {"Ga73": "Cl74 2.10, Cl75 2.10, Cl76 2.10", "Cl74": "Ga73 2.10"}, "loewdin_charges_e": {"Ga73": 0.85, "Cl74": -0.21, "mean of all atoms": 0.05}, "homo_lumo_gap_eV": {"r²SCAN+rVV10": 5.66, "HSE06-D3(BJ)": 6.6}}, {"state": "the path's start", "is": "a minimum", "energy_eV": -1.9, "lengths_Å": {"Cl74–H71": 3.78, "P4–H71": 1.42, "Ga73–P4": 4.06, "Ga73–Cl74": 2.13}, "stiff_vibrations_per_cm": [2401], "bonded_neighbours_Å": {"P4": "H71 1.42, P5 2.22, In14 2.67, In12 2.68", "H71": "P4 1.42", "Ga73": "Cl74 2.13, Cl76 2.22, Cl75 2.23, P5 2.35", "Cl74": "Ga73 2.13"}, "loewdin_charges_e": {"P4": 0.06, "H71": 0.08, "Ga73": 0.6, "Cl74": -0.26, "mean of all atoms": 0.03}, "gap_eV": {"r²SCAN+rVV10": 1.53, "HSE06-D3(BJ)": 2.0}, "dipole_e_Å": -0.77, "other_bonds_since_the_reactants": "P5–Ga73 formed"}, {"state": "the saddle", "is": "a saddle", "energy_eV": 0.04, "lengths_Å": {"Cl74–H71": 1.32, "P4–H71": 2.23, "Ga73–P4": 3.67, "Ga73–Cl74": 4.66}, "angles_deg": {"P4–H71–Cl74": 168, "Ga73–Cl74–H71": 47}, "imaginary_wavenumber_per_cm": 17, "stiff_vibrations_per_cm": [2378], "bonded_neighbours_Å": {"P4": "P5 2.21, In14 2.59, In12 2.60", "H71": "Cl74 1.32", "Ga73": "Cl76 2.10, Cl75 2.17, P5 2.25", "Cl74": "H71 1.32"}, "loewdin_charges_e": {"P4": -0.22, "H71": 0.21, "Ga73": 0.62, "Cl74": -0.24, "mean of all atoms": 0.03}, "gap_eV": {"r²SCAN+rVV10": 1.47, "HSE06-D3(BJ)": 1.91}, "dipole_e_Å": -0.74, "other_bonds_since_the_reactants": "P5–Ga73 formed"}, {"state": "the path's end", "is": "a minimum", "energy_eV": -0.08, "lengths_Å": {"Cl74–H71": 1.33, "P4–H71": 2.2, "Ga73–P4": 3.64, "Ga73–Cl74": 6.09}, "stiff_vibrations_per_cm": [2305], "bonded_neighbours_Å": {"P4": "P5 2.21, In14 2.59, In12 2.60", "H71": "Cl74 1.33", "Ga73": "Cl76 2.11, Cl75 2.16, P5 2.25", "Cl74": "H71 1.33"}, "loewdin_charges_e": {"P4": -0.24, "H71": 0.23, "Ga73": 0.62, "Cl74": -0.2, "mean of all atoms": 0.03}, "gap_eV": {"r²SCAN+rVV10": 1.49, "HSE06-D3(BJ)": 1.93}, "dipole_e_Å": -0.55, "other_bonds_since_the_reactants": "P5–Ga73 formed"}, {"state": "the surface after the step", "is": "a minimum", "lengths_Å": {"Ga73–P4": 3.63}, "bonded_neighbours_Å": {"P4": "P5 2.21, In14 2.59, In12 2.59", "Ga73": "Cl76 2.11, Cl75 2.17, P5 2.25"}, "loewdin_charges_e": {"P4": -0.21, "Ga73": 0.62, "mean of all atoms": 0.03}, "gap_eV": {"r²SCAN+rVV10": 1.46, "HSE06-D3(BJ)": 1.89}, "band_edges_from_the_vacuum_eV": {"r²SCAN+rVV10": {"highest_filled": -5.43, "lowest_empty": -3.98}, "HSE06-D3(BJ)": {"highest_filled": -5.68, "lowest_empty": -3.79}}, "dipole_e_Å": -0.5, "other_bonds_since_the_reactants": "P5–Ga73 formed"}, {"state": "the leaving gas", "is": "a molecule of HCl", "lengths_Å": {"Cl74–H71": 1.28}, "stiff_vibrations_per_cm": [2973], "bonded_neighbours_Å": {"H71": "Cl74 1.28", "Cl74": "H71 1.28"}, "loewdin_charges_e": {"H71": 0.28, "Cl74": -0.19, "mean of all atoms": 0.05}, "homo_lumo_gap_eV": {"r²SCAN+rVV10": 7.77, "HSE06-D3(BJ)": 8.29}}]}, "structures": {"about": "Positions in Å of the reacting groups and the atoms that hold them, with the vacuum along +z. The slab is periodic in its plane, so two bonded atoms may be printed a cell apart. The minima and saddles are r²SCAN+rVV10's.", "the path's start": "P4 6.67 5.20 15.49; P5 5.10 6.77 15.44; In12 5.66 3.02 14.31; In14 8.83 6.22 14.29; H71 6.85 5.04 16.89; Ga73 4.12 7.75 17.34; Cl74 4.77 7.10 19.27; Cl75 1.96 7.42 16.93; Cl76 4.46 9.91 16.94", "the saddle": "P4 6.82 5.08 15.74; P5 5.25 6.60 15.44; In12 5.77 3.14 14.36; In14 8.74 6.12 14.34; H71 6.63 4.09 17.73; Ga73 4.41 7.27 17.42; Cl74 6.43 3.30 18.77; Cl75 2.48 8.20 17.13; Cl76 5.15 7.20 19.38", "the path's end": "P4 6.80 5.07 15.73; P5 5.25 6.62 15.44; In12 5.79 3.13 14.34; In14 8.73 6.11 14.35; H71 7.33 3.40 17.05; Ga73 4.29 7.09 17.42; Cl74 7.91 2.21 17.18; Cl75 2.45 8.19 17.16; Cl76 4.78 6.56 19.40"}, "notes_on_the_results": {"doubts": ["At the saddle none of the step's own bonds is clearly forming or breaking: each is either well beyond a bond's length or little changed by the unstable mode, in which Cl74 moves most. So it's either a very loose saddle or that of another motion on the way, such as a group's turning. Values that rest on it are this path's, and a better path may lie lower."]}, "run_times": ["relaxations with the learned potential PET-MAD and D3(BJ) (72 atoms): 21 s on 8 vCPUs (AMD EPYC).", "search for the step's paths with the learned potential PET-MAD and D3(BJ), 2 runs (76 atoms): 980 to 1,951 s each on 16 vCPUs (AMD EPYC, Intel Xeon).", "r²SCAN+rVV10 relaxation in our DFT code, with the learned potential PET-MAD choosing the steps, 20 runs (72 to 76 atoms): 37 to 236 s each on 16 vCPUs (AMD EPYC, AMD EPYC 9755, Intel Xeon).", "r²SCAN+rVV10 single point in our DFT code, with a search for lower electronic states, 25 runs (72 to 76 atoms): 68 to 268 s each on 16 vCPUs (AMD EPYC, Intel Xeon).", "r²SCAN+rVV10 relaxation of a molecule in our DFT code, with the learned potential PET-MAD choosing the steps, 3 runs (2 to 4 atoms): 15 to 50 s each on 8 vCPUs (AMD EPYC, Intel Xeon).", "r²SCAN+rVV10 single point of a molecule in our DFT code, with a search for lower electronic states, 3 runs (2 to 4 atoms): 17 to 27 s each on 8 vCPUs (AMD EPYC, Intel Xeon).", "r²SCAN+rVV10 search for saddles and their ends in our DFT code, with the learned potential PET-MAD choosing the steps, 2 runs (76 atoms): 3,150 to 4,707 s each on 16 vCPUs (AMD EPYC 9755, Intel Xeon).", "search for the lowest product with the learned potential PET-MAD and D3(BJ), 2 runs (76 atoms): 133 to 205 s each on 16 vCPUs (AMD EPYC).", "rev-vdW-DF2 single point in our DFT code, with a search for lower electronic states, 4 runs (72 to 74 atoms): 40 to 55 s each on 16 vCPUs (AMD EPYC).", "RPBE single point in our DFT code, with a search for lower electronic states, 4 runs (72 to 74 atoms): 34 to 83 s each on 16 vCPUs (AMD EPYC, Intel Xeon).", "HSE06-D3(BJ) single point in our DFT code, with a search for lower electronic states, 2 runs (74 atoms): 28 to 32 s each on one H100.", "ωB97M-V single point in our DFT code, with a search for lower electronic states, 2 runs (74 atoms): 53 to 59 s each on one H100.", "rev-vdW-DF2 single point of a molecule in our DFT code, with a search for lower electronic states, 3 runs (2 to 4 atoms): 13 to 83 s each on 8 vCPUs (AMD EPYC, Intel Xeon).", "RPBE single point of a molecule in our DFT code, with a search for lower electronic states, 3 runs (2 to 4 atoms): 8 to 63 s each on 8 vCPUs (AMD EPYC, Intel Xeon).", "HSE06-D3(BJ) single point of a molecule in our DFT code, with a search for lower electronic states, 3 runs (2 to 4 atoms): 15 to 83 s each on 8 vCPUs (AMD EPYC, Intel Xeon).", "ωB97M-V single point of a molecule in our DFT code, with a search for lower electronic states, 3 runs (2 to 4 atoms): 29 to 132 s each on 8 vCPUs (AMD EPYC, Intel Xeon).", "HSE06-D3(BJ) single point in our DFT code, with a search for lower electronic states (72 atoms): 401 s on 16 vCPUs (AMD EPYC).", "ωB97M-V single point in our DFT code, with a search for lower electronic states (72 atoms): 1,935 s on 16 vCPUs (AMD EPYC).", "rev-vdW-DF2 single points on 4 structures in our DFT code, with a search for lower electronic states (76 atoms): 584 s on 16 vCPUs (Intel Xeon).", "RPBE single points on 4 structures in our DFT code, with a search for lower electronic states (76 atoms): 214 s on 16 vCPUs (AMD EPYC).", "HSE06-D3(BJ) single points on 4 structures in our DFT code, with a search for lower electronic states (76 atoms): 2,496 s on 16 vCPUs (Intel Xeon).", "ωB97M-V single points on 4 structures in our DFT code, with a search for lower electronic states (76 atoms): 9,012 s on 16 vCPUs (AMD EPYC).", "r²SCAN+rVV10 force constants by finite differences in our DFT code, 9 runs (72 to 76 atoms): 352 to 1,546 s each on 16 vCPUs (AMD EPYC, Intel Xeon).", "r²SCAN+rVV10 force constants by finite differences in our DFT code, 3 runs (2 to 4 atoms): 31 to 201 s each on 8 vCPUs (AMD EPYC, Intel Xeon).", "HSE06-D3(BJ) single point in our DFT code, with a search for lower electronic states (72 atoms): 21 s on one H200.", "ωB97M-V single point in our DFT code, with a search for lower electronic states (72 atoms): 55 s on one H200.", "rev-vdW-DF2 single points on 3 structures in our DFT code, with a search for lower electronic states (76 atoms): 699 s on 16 vCPUs (Intel Xeon).", "RPBE single points on 3 structures in our DFT code, with a search for lower electronic states (76 atoms): 182 s on 16 vCPUs (AMD EPYC).", "HSE06-D3(BJ) single points on 3 structures in our DFT code, with a search for lower electronic states (76 atoms): 3,566 s on 16 vCPUs (Intel Xeon).", "ωB97M-V single points on 3 structures in our DFT code, with a search for lower electronic states (76 atoms): 6,671 s on 16 vCPUs (AMD EPYC)."]}